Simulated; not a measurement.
{"formula": "PbTiO3", "space_group": "P2_1/c", "property": "band gap", "method": {"name": "HSE06, without phonons or spin–orbit coupling, but for the values that name the coupling", "program": "dft", "known_error": "In our tests on 25 oxides of early transition metals to which it gave 2 to 4 eV, HSE06 missed the measured gap, mostly an edge of absorption, by 0.4 eV on average, and was usually too wide."}, "notes": ["The change that spin–orbit coupling makes to the gap is from HSE06 made self-consistent with it.", "Coordinates of k are in the reciprocal axes of the conventional cell."], "caution": "The crystal's structure or ground state is in some doubt; see the notes after the results.", "structure": {"cell": {"a": 7.56, "b": 6.72, "c": 6.777, "beta": 113.45}, "sites": [["Pb", "4e", 0.0996, 0.2441, 0.0085], ["Ti", "4e", 0.3326, 0.631, 0.9206], ["O", "4e", 0.0609, 0.5485, 0.8186], ["O", "4e", 0.2968, 0.7395, 0.6565], ["O", "4e", 0.388, 0.1417, 0.4399]], "relaxed_in": "r²SCAN", "starting_structure": "a calculated one from the Alexandria database"}, "values": {"band_gap_eV": 3.14, "gap_type": "indirect", "valence_top_at": "Γ", "conduction_bottom_at": "zone-boundary point k = (0.5, 0, 0)", "least_direct_gap_eV": 3.23, "least_direct_gap_at": "zone-boundary point k = (0.5, 0, 0)", "band_gap_with_spin_orbit_eV": 2.89, "least_direct_gap_with_spin_orbit_eV": 2.97}, "ground_state": {"method": "r²SCAN", "program": "dft", "energy_above_hull_meV_per_atom": 123, "band_gap_eV": 2.57, "band_gap_with_spin_orbit_eV": 2.35, "magnetic_order": "none"}, "notes_on_the_results": {"notes": ["The remaining notes are on the crystal's structure and ground state.", "The crystal lies 123 meV per atom above another structure of this formula, a measured one (COD 2107521) in space group P4mm."]}, "run_times": {"this_property": ["HSE06 single point with band energies, 2 runs (20 atoms): 22 s (20 k-points, bands at 1 k-point) and 23 s (36 k-points, bands at 7 k-points) on 16 vCPUs (Intel Xeon).", "HSE06+SOC single point with band energies (20 atoms, 20 k-points, bands at 1 k-point): 2.5 min on 32 vCPUs (Intel Xeon).", "Together these used 93 vCPU-minutes."]}}